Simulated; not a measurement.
{"formula": "Y4CAs", "space_group": "C2/c", "property": "magnetic ground state among collinear orders", "method": {"name": "r²SCAN+rVV10", "program": "dft", "known_error": "On metals with no moment on V to Ni or in an f shell in our tests, it told rightly whether a magnet has a net moment or is an antiferromagnet in 4 of 7, gave moments to 7 of 18 that have no magnetic order, and made weak magnets' moments several times too large. Its competing phases and elements may have used any of our builds. Put on one zero, their energies agreed within 0.13 meV per atom in nine of ten, but about one magnetic run in fifty ended in another state."}, "notes": ["The moments are spins alone, and a site's is that within a sphere whose radius is about 0.4 of its atom's shortest bond.", "A label such as Y1 counts that element's sites, in the structure's order."], "caution": "Some of these results are doubtful; see the notes after them.", "structure": {"cell": {"a": 7.805, "b": 14.624, "c": 6.473, "beta": 124.37}, "sites": [["Y", "8f", 0.1926, 0.1904, 0.2167], ["Y", "8f", 0.2229, 0.0549, 0.7154], ["C", "4e", 0, 0.0635, 0.25], ["As", "4e", 0, 0.5823, 0.25]], "relaxed_in": "r²SCAN+rVV10", "starting_structure": "a calculated one from the Alexandria database"}, "values": {"magnetic_order": "antiferromagnetic", "kind_of_order_is_decided_in_this_method": true, "net_moment_μB_per_formula_unit": 0.0, "site_moments_μB": {"Y1": [0.04, -0.04], "Y2": [0.04, -0.04, 0.03, -0.03], "C": [0.01, -0.01]}, "list_of_orders": [{"order": "spins opposed in none of the Y2–Y2 pairs at 3.39 Å, all of the Y1–Y1 pairs at 3.67 Å, all at 3.88 Å and none at 6.22 Å", "energy_meV_per_magnetic_atom": -1.1}, {"order": "the ground state's order (spins opposed in half of the Y2–Y2 pairs at 3.39 Å, all of the Y1–Y1 pairs at 3.67 Å, none at 3.88 Å and half at 6.22 Å)", "energy_meV_per_magnetic_atom": -0.9}, {"order": "spins opposed in none of the Y1–Y1 pairs at 3.67 Å, all at 3.88 Å and half at 6.22 Å", "energy_meV_per_magnetic_atom": -0.6}, {"order": "parallel spins", "energy_meV_per_magnetic_atom": 0}]}, "ground_state": {"method": "r²SCAN+rVV10", "program": "dft", "energy_above_hull_meV_per_atom": 92}, "notes_on_the_results": {"notes": ["By their coarse meshes of k-points, the list's energies can be several meV off.", "Spins are parallel out to 3.27 Å, and opposed in half of the Y2–Y2 pairs at 3.39 Å and in none of the Y1–Y2 pairs at 3.47 Å. Each spin is spread over several atoms or lies between them. The spin density's absolute value adds up to 1.18 μB per formula unit, and the moments within atomic spheres, without their signs, to 0.16. The state that counts as parallel spins has a net moment of 0.86 μB per formula unit, though part of that state's own spin density is opposed, so that its absolute value adds up to 1.26. DFT often gives a metal weak moments that the real one lacks, so this one's may not be real.", "This is the lowest state found from 18 collinear starts. The list's distances and energies, per Y, are from rougher runs with fewer k-points, on the structure relaxed from parallel spins. With the two compared states relaxed and with the full k-points, this state lies 2.7 meV per Y below parallel spins. Most of the moment lies outside the spheres of the atoms that count as magnetic, so these energies aren't couplings between those atoms' spins. The list leaves out the starts that lost their opposed spins, or that were compared only on other k-points, and some higher states. With the full k-points, the start that is lowest in the list ends 0.2 meV per Y above this order, before either is relaxed. On the structure relaxed from parallel spins, this order lies 2.0 meV per Y below them with the full k-points, and 2.0 below them with a finer mesh."]}}